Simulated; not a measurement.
{"formula": "CaAg2ZrF8", "space_group": "I-4", "property": "orbital make-up of the electronic states", "method": {"name": "r²SCAN, with Löwdin's projections of the states", "program": "our DFT code", "known_error": "In our tests on 61 crystals, our DFT code and VASP agreed within 0.05 eV on a centre and 1 point on a share nine times in ten, but another choice of orbitals often changes a share by 10 to 60% of itself, and typically moves a centre by 0.1 eV, or by 0.3 for an early metal's d and 0.7 for a metal's p."}, "notes": ["Our DFT code projects the states on free atoms' orbitals, made orthogonal by Löwdin's method, and our own script averages over energy, so counts and shares are approximate.", "A shell's centre is the mean energy of the middle 80% of its filled states, over all its element's atoms, and its marks are the means around their 10% and 90% points. Its count includes its share of the bonds, so a formally empty shell has one too.", "What a shell has below the lowest energy that is counted, as in the 2s bands of N, O and F, is left out, so its count can be short.", "Energies are from the valence-band top, and states are counted down to −12 eV. A shell may have gaps between its marks, so its centre is a mean and needn't be a level. Weight in a distant band can pull a mark far out, and the centre too.", "The shares of the highest filled and the lowest empty state are means over any states that are degenerate with them. Those within 0.3 eV can differ, since a flatter band nearby can outweigh that state.", "The empty d shell of Ca is projected on for the shares, and not for the counts.", "The d shell of Ca is wide enough to take in part of the neighbours' states, so its weight in the filled states can be too high.", "The remaining notes are on the crystal's structure and ground state.", "r²SCAN puts Cu's and Ag's filled d levels too high, so such a compound's gap is typically 1 to 2 eV too narrow, and can close."], "caution": "Some of these results are doubtful; see the notes after them.", "values": {"filled_shells": {"Ag 4d": {"electrons_per_atom": 9.9, "centre_eV": -1.05, "lower_mark_eV": -2.9, "upper_mark_eV": -0.3}, "Zr 4d": {"electrons_per_atom": 1.4, "centre_eV": -5.59, "lower_mark_eV": -6.0, "upper_mark_eV": -3.7}, "F 2p": {"electrons_per_atom": 5.7, "centre_eV": -4.36, "lower_mark_eV": -5.8, "upper_mark_eV": -2.8}}, "shares_within_0.3_eV_of_the_valence_band_top_percent": {"Ag 4d": 79, "F 2p": 19, "Zr 4d": 1, "the rest": 2}, "shares_within_0.3_eV_of_the_conduction_band_bottom_percent": {"F 2p": 6, "Ag 4d": 2, "the rest": 92}, "shares_of_the_highest_filled_state_percent": {"Ag 4d": 76, "F 2p": 22, "Zr 4d": 1, "the rest": 1}, "shares_of_the_lowest_empty_state_percent": {"F 2p": 4, "Ag 4d": 2, "the rest": 94}}, "structure": {"cell": {"a": 5.786, "c": 10.051}, "sites": [["Ag", "2a", 0, 0, 0], ["Ag", "2c", 0, 0.5, 0.25], ["Ca", "2b", 0, 0, 0.5], ["Zr", "2d", 0, 0.5, 0.75], ["F", "8g", 0.1566, 0.3341, 0.9172], ["F", "8g", 0.1869, 0.2121, 0.679]], "relaxed_in": "r²SCAN", "starting_structure": "a calculated one, made by putting other elements into a structure from the Materials Project or the Crystallography Open Database and relaxing it with the learned potential PET-OMat"}, "ground_state": {"method": "r²SCAN", "program": "our DFT code", "energy_above_hull_meV_per_atom": 36, "magnetic_order": "none"}, "notes_on_the_results": {"notes": ["The rest of the states lies in shells that aren't named, such as most elements' outer s, or in no orbital, as between the atoms. At the conduction-band bottom it is so large that the named shells are a poor description. Most metals' empty p shells aren't projected on, so their neighbours' counts and shares take in part of that weight."]}, "run_times": {"this_property": ["Our DFT code, r²SCAN single point with density of states, 2 runs (12 atoms, 5×5×5 k-mesh, 11×11×11 k-mesh for the density of states): 18 to 23 s each on 16 vCPUs (AMD EPYC).", "Of these, the runs added for the analysis of the shells (methods run: r²SCAN) used 6.1 vCPU-minutes.", "Of these, the runs added for the analysis of the band edges (methods run: r²SCAN) used 4.8 vCPU-minutes.", "A calculation may also rest on runs that weren't added for it."]}}